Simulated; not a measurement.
{"formula": "AlCrUO6", "space_group": "P-31c", "property": "refractive index and optical absorption", "method": {"name": "r²SCAN+U by independent particles, moved to HSE06's gap, without excitons, local fields, phonons or spin–orbit coupling", "program": "dft", "known_error": "We have no test on magnets, and in our tests on 54 other crystals with direct gaps over 1.2 eV, it missed the refractive index measured below the gap by 3% on average."}, "notes": ["Spin–orbit coupling, which is left out, narrows the band gap by an estimated 0.15 eV, and may move the onsets by as much.", "The onsets share the error of HSE06's gap. In our tests on 44 magnetic insulators of 3d metals, HSE06 missed the measured gap, mostly an edge of absorption, by 0.7 eV on average, and was usually too wide.", "Coordinates of k are in the reciprocal axes of the conventional cell.", "The remaining notes are on the crystal's structure and ground state.", "In our tests on oxides, the gap in r²SCAN with a U missed measured ones by 0.5 eV on average, and was about as often too wide as too narrow.", "With spin–orbit coupling a gap in r²SCAN+U is usually too narrow, so it needn't be nearer the real one than the gap without.", "r²SCAN+U can choose the wrong magnetic order, or give one to a crystal that really has none."], "structure": {"cell": {"a": 4.941, "c": 9.186}, "sites": [["Al", "2c", "1/3", "2/3", 0.25], ["Cr", "2d", "2/3", "1/3", 0.25], ["U", "2b", 0, 0, 0], ["O", "12i", 0.0106, 0.3498, 0.1348]], "relaxed_in": "r²SCAN+U (U = 1 eV on Cr and 1 eV on uranium)", "starting_structure": "a calculated one from the Alexandria database"}, "values": {"refractive_index_at_long_wavelengths": 2.29, "electronic_permittivity": 5.22, "refractive_index_at_589_nm": 2.41, "refractive_index_at_589_nm_by_polarisation": {"across c": 2.39, "along c": 2.45}, "birefringence_at_long_wavelengths": 0.037, "birefringence_at_589_nm": 0.06, "abbe_number": null, "onset_of_direct_absorption_at_1_per_μm_eV": 2.72, "onset_above_band_gap_eV": 0.09, "onset_of_direct_absorption_at_10_per_μm_eV": 3.15, "direct_absorption_at_589_nm_per_μm": 0, "efficiency_of_an_ideal_solar_cell_0.5_μm_thick_by_direct_absorption_percent": 7.2}, "ground_state": {"method": "r²SCAN+U", "program": "dft", "energy_above_hull_meV_per_atom": 12, "magnetic_order": "ferromagnetic"}, "notes_on_the_results": {"notes": ["Every transition is moved up by 1.40 eV, which makes the least direct gap 2.64 eV, as in HSE06. That is also its band gap, to within 0.02 eV.", "The transition across r²SCAN+U's least direct gap, at a point near k = (0.58, −0.29, 0.11), is forbidden or nearly so: its Kane energy 2|p|²/m is under 0.01 eV. No transition at that point up to 3.0 eV higher has a mean Kane energy of 1 eV.", "Some polarisation reaches 1 per μm at 2.70 eV, and at 3.02 eV all of them do, a spread of 0.32 eV. By axis, it is first reached at 3.02 eV across c and 2.70 eV along c. In between, the strongest absorption falls back to 1.2 per μm, at 2.90 eV.", "Up to 10 eV, the mean ε₂, smoothed by 0.1 eV, has peaks of 2.9 at 3.3 eV, 4.3 at 4.7 eV, 4.2 at 5.6 eV and 5.6 at 7.0 eV.", "The mean index rises by 0.1320 from 656 to 486 nm, for an Abbe number of 10.7, which doesn't count, since the crystal absorbs at or near those wavelengths.", "Sunlight (AM1.5G) offers 4.7 mA/cm² above the band gap of 2.63 eV, of which a film 500 nm thick on a mirror, with no reflection at its front, absorbs 3.4. With only the radiative loss of a perfect absorber with that gap, a film's efficiency would be 7.2%. That is as uncertain as the absorption near the edge.", "The shift exceeds the gap that it corrects, so the strength of the absorption near the edge is uncertain. Where that absorption is strong, the index is uncertain too, even at long wavelengths. In a magnet one shift for all transitions is crude, and those within an ion's own shell, which colour many such crystals, are missing. If p, d or f levels of uranium form a band edge, spin–orbit coupling mixes them, which can brighten a weak or forbidden transition, though not one that parity forbids, and can shrink the spread between polarisations. r²SCAN+U misplaces the f levels of uranium, so the transitions from or to them are unreliable."]}, "run_times": {"this_property": ["HSE06 single point with band energies (18 atoms, 48 k-points, bands at 4 k-points, spin-polarised): 2.8 min on 16 vCPUs (Intel Xeon).", "r²SCAN+U single point with independent-particle optics, 2 runs (18 atoms, 256 k-points, spin-polarised): 29 s (1 k-point for the optics, 57 empty bands) and 5.3 min (81 empty bands, k·p interpolation between the k-points) on 16 vCPUs (Intel Xeon).", "Together these used 2.3 vCPU-hours."]}}